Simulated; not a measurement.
{"formula": "Li4GaF7", "space_group": "F-43m", "property": "refractive index and optical absorption", "method": {"name": "r²SCAN by independent particles, moved to HSE06's gap, without excitons, local fields, phonons or spin–orbit coupling", "program": "dft", "known_error": "In our tests on 54 crystals with direct gaps over 1.2 eV, it missed the refractive index measured below the gap by 3% on average, while Abbe numbers were about a quarter too high, and absorption near the edge was often only half the measured."}, "notes": ["The onsets rest on HSE06's gap, which is too narrow in such halides, and leave out excitons, which lower a real edge and so take back part of that error. In our tests on five, that gap lay from 1.5 eV under the measured edge of absorption to 0.3 above it.", "The remaining notes are on the crystal's structure and ground state.", "The gap of a halide in r²SCAN is typically 25 to 35% too narrow, by our tests."], "structure": {"cell": {"a": 8.203}, "sites": [["Li", "16e", 0.3739, 0.3739, 0.3739], ["Ga", "4a", 0, 0, 0], ["F", "4c", 0.25, 0.25, 0.25], ["F", "24f", 0.2331, 0, 0]], "relaxed_in": "r²SCAN", "starting_structure": "a calculated one, made by putting other elements into a structure from the Materials Project or the Crystallography Open Database and relaxing it with the learned potential PET-OMat"}, "values": {"refractive_index_at_long_wavelengths": 1.34, "electronic_permittivity": 1.81, "refractive_index_at_589_nm": 1.35, "abbe_number": 110, "onset_of_direct_absorption_at_1_per_μm_eV": 9.05, "onset_above_band_gap_eV": 0.29, "onset_of_direct_absorption_at_10_per_μm_eV": 9.59, "direct_absorption_at_589_nm_per_μm": 0, "efficiency_of_an_ideal_solar_cell_0.5_μm_thick_by_direct_absorption_percent": 0.0}, "ground_state": {"method": "r²SCAN", "program": "dft", "energy_above_hull_meV_per_atom": 39, "magnetic_order": "none"}, "notes_on_the_results": {"notes": ["Every transition is moved up by 1.50 eV, which makes the least direct gap 8.75 eV, as in HSE06. That is also its band gap.", "The transition across r²SCAN's least direct gap, at Γ, is forbidden or nearly so: its Kane energy 2|p|²/m is under 0.01 eV. The first transition at that point whose mean Kane energy is 1 eV or more lies 0.29 eV higher.", "Up to 16 eV, the mean ε₂, smoothed by 0.1 eV, has peaks of 1.0 at 10.9 eV, 1.3 at 13.1 eV and 2.2 at 15.6 eV."]}, "run_times": {"this_property": ["HSE06 single point (12 atoms, 4×4×4 k-mesh): 11 s on 16 vCPUs (Intel Xeon).", "r²SCAN single point with independent-particle optics (12 atoms, 5×5×5 k-mesh, 74 bands, k·p interpolation between the k-points): 33 s on 4 vCPUs (Intel Xeon).", "r²SCAN single point with independent-particle optics (12 atoms, 5×5×5 k-mesh, 1 k-point for the optics, 25 empty bands): 13 s on 4 vCPUs (Intel Xeon).", "Together these used 6.0 vCPU-minutes."]}}